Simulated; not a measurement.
{"material": "amorphous B₅₀Si₃₆Al₈Ca₆ oxide", "nominal_atomic_percent": {"Al": 3.02, "B": 18.87, "Ca": 2.26, "O": 62.26, "Si": 13.58}, "how_its_cells_were_made": "The learned potential PET-MAD-S 1.6 cooled 6 melts of about 101 atoms (starting temperature 3900 to 4500 K) at 110 to 120 K/ps, with its pressure corrected to DFT's, to 45% of their starting temperature, and then to 300 K in a few ps. VASP, in r²SCAN+rVV10 without spin, then relaxed each glass's atoms and volume at 0 K. Springs kept the hot anions from pairing. So fast a quench leaves more disorder than a real glass has, and the composition may really crystallise or unmix.", "caution": "Some of these results are doubtful; see the notes after them.", "cell": "Number 4 of 6. One cell's values scatter about the glass's.", "atoms_in_the_cell": {"Al": 3, "B": 19, "Ca": 2, "O": 63, "Si": 14}, "structure": {"method": "A learned potential's quench, last relaxed in r²SCAN+rVV10 by our DFT code.", "cubic_cell_side_angstrom": 11.134, "positions_angstrom": {"Al": [[2.42, 11.0, 4.88], [6.86, 2.7, 5.37], [7.57, 3.81, 1.75]], "B": [[8.8, 3.07, 7.37], [0.7, 5.95, 10.34], [3.98, 9.94, 8.03], [0.09, 7.33, 3.86], [0.53, 10.77, 3.21], [10.93, 4.2, 0.49], [4.0, 3.56, 0.34], [1.55, 8.67, 2.24], [1.19, 3.72, 7.56], [7.56, 8.8, 5.41], [6.99, 1.48, 3.07], [7.31, 0.82, 9.17], [8.39, 7.69, 7.37], [3.86, 2.1, 2.46], [4.04, 6.12, 3.2], [9.4, 9.7, 6.68], [5.56, 0.19, 10.59], [2.94, 2.36, 6.78], [1.25, 8.46, 5.85]], "Ca": [[4.89, 4.15, 8.19], [9.81, 0.81, 4.59]], "O": [[5.82, 3.92, 4.74], [0.09, 2.9, 0.11], [1.54, 2.63, 6.84], [7.8, 1.82, 4.15], [8.98, 6.42, 1.53], [3.14, 1.08, 6.13], [6.81, 7.78, 2.08], [10.86, 1.19, 9.11], [5.74, 10.72, 0.63], [1.87, 9.62, 5.77], [3.56, 5.09, 3.97], [3.97, 0.82, 2.07], [0.86, 7.6, 2.75], [3.19, 6.11, 8.31], [9.12, 3.42, 8.68], [10.78, 5.17, 10.64], [4.86, 10.4, 7.1], [9.67, 2.1, 6.83], [7.04, 2.13, 9.52], [0.21, 8.04, 5.02], [5.62, 6.59, 8.67], [5.85, 1.42, 6.02], [8.53, 9.8, 5.6], [6.98, 4.68, 9.41], [1.58, 7.6, 6.87], [1.2, 4.98, 7.04], [2.04, 1.55, 10.19], [4.82, 9.35, 2.55], [1.75, 6.02, 0.09], [2.32, 8.42, 1.14], [4.16, 10.77, 4.58], [0.92, 3.59, 8.89], [6.45, 11.0, 9.57], [7.28, 7.02, 10.75], [10.38, 10.68, 2.93], [3.99, 8.63, 8.35], [7.71, 3.44, 6.71], [10.91, 4.56, 1.8], [3.13, 10.77, 8.71], [7.54, 7.76, 6.31], [8.24, 6.74, 8.32], [9.39, 8.63, 7.51], [3.68, 3.12, 1.5], [3.63, 6.23, 1.9], [8.41, 0.44, 8.46], [3.98, 7.27, 10.62], [4.24, 4.06, 10.38], [3.83, 2.47, 3.76], [3.59, 2.25, 8.16], [4.56, 1.09, 10.35], [6.67, 2.37, 2.1], [4.88, 7.03, 3.77], [6.68, 8.88, 4.41], [1.56, 9.92, 2.77], [0.74, 6.63, 9.14], [8.43, 3.52, 0.2], [8.68, 4.29, 3.02], [3.69, 3.5, 6.17], [10.34, 6.29, 3.8], [10.26, 10.77, 6.89], [6.59, 5.21, 1.42], [6.42, 0.24, 3.07], [1.02, 0.6, 4.12]], "Si": [[3.32, 1.13, 9.31], [7.4, 6.58, 1.18], [9.74, 5.4, 2.57], [0.65, 2.31, 9.86], [5.79, 8.25, 3.21], [1.61, 6.34, 7.82], [5.18, 10.86, 2.15], [4.68, 0.37, 5.91], [7.08, 6.31, 9.34], [2.91, 6.99, 0.67], [7.96, 3.44, 9.84], [4.16, 7.22, 9.03], [9.87, 0.86, 7.91], [4.23, 3.79, 4.66]]}}, "density": {"method": "The volume that VASP's r²SCAN+rVV10 gave after the learned potential's quench.", "known_error": "It was 4% from the measured density (root mean square) in 45 oxide glasses and dense films.", "g_per_cm3": 2.13}, "thermal_conductivity": {"method": "Calculated by the harmonic theory of Allen and Feldman, in r²SCAN+rVV10 without spin, by our plane-wave PAW DFT code. That relaxed the cell's atoms again at its volume, to 0.003 eV/Å, and found its force constants by perturbation theory, at 500 eV and Γ. They were interpolated to 4×4×4 wavevectors, with the long-ranged forces of the Born charges. A mode's diffusivity sums its couplings to the others by the heat flux, and we gave that sum's delta function a Gaussian's standard deviation of 1.7 meV, which is four spacings of the lower half of the modes. The modes have Bose–Einstein statistics, and the structure is frozen at every temperature. Anharmonicity, the long free paths of sound waves, any electrons' heat and a film's interfaces are left out.", "known_error": "It usually reads low, and it failed its check on films. For about 55 bulk oxide glasses at room temperature, it gave a median 0.8 of the measured value, and 0.65 to 1.1 for eight in ten. About a quarter of those were measured as diffusivities, which we multiplied by our own heat capacities. For 19 oxide and nitride films the median was 0.8 too, but that range was 0.5 to 1.6, and it predicted the changes between one laboratory's films no better than assuming none. In–Zn and In–Ga–Zn oxides read 0.45 to 0.75, and no oxide of Hf or Zr could be checked. Other temperatures are nearly unchecked, and the cold values can be much lower still, as Si₃N₄'s was at 100 K.", "at_300_k_w_per_m_k": 0.658, "along_x_y_and_z_at_300_k_w_per_m_k": [0.531, 0.724, 0.719], "by_temperature_w_per_m_k": {"100 K": 0.348, "150 K": 0.463, "200 K": 0.546, "250 K": 0.609, "300 K": 0.658, "400 K": 0.73, "500 K": 0.779, "600 K": 0.813}}, "dielectric_response": {"method": "Perturbation theory in r²SCAN+rVV10 by our DFT code, on a shifted 2×2×2 mesh, with the ions' part from the harmonic modes at Γ. One soft mode can dominate that part in a cell.", "known_error": "These weren't themselves checked against measurements. In 356 oxide cells both constants were a median 2% above those of a method in VASP, whose static constant erred by about 25% against measured oxides. That one was 1.6 to 1.8 times too high for five of nine films with much La or Zr, and only 0.4 to 0.6 of the four highest measured constants, those of Nb₂O₅, SrTa₂O₆, LaLuO₃ and a bismuth borate.", "electronic_dielectric_constant": 2.2, "static_dielectric_constant": 4.53, "mean_born_charges_e": {"Al": 2.6, "B": 2.17, "Ca": 2.34, "O": -1.57, "Si": 3.22}}, "notes_on_the_results": {"caution": ["In this cell, as last relaxed in r²SCAN+rVV10 by our DFT code, boron has only two neighbours within 2 Å at 1 of 19 sites. The learned potential's fast quench often leaves such atoms, which a real glass needn't have. In r²SCAN+rVV10, cells with them typically have a harmonic mode at 1,800 to 2,100 cm⁻¹, which cells without them lack."]}, "run_times": ["r²SCAN+rVV10 relaxation, perturbation theory with a field and Allen–Feldman sums in our DFT code (101 atoms): 450 s on 16 vCPUs (AMD EPYC)."]}